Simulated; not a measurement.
{"formula": "Ag3TaSe2S2", "space_group": "Cmm2", "property": "lattice thermal conductivity", "of": {"temperature_K": 600}, "method": {"name": "the phonons' Boltzmann equation with three-phonon, four-phonon and isotope scattering, and wave-like tunnelling between branches, on forces from r²SCAN+rVV10", "program": "The DFT code, phono3py 4.13 and FourPhonon 1.3, with our own scripts for the force constants", "known_error": "In our tests near 300 K, some in PBEsol, crystals that were too anharmonic for this method or had imaginary modes came out at 0.3 to 4 times the measured value."}, "notes": ["Se and S are ordered here on sites with like surroundings, over which a real sample may mix them at random. The conductivity is the ordered model's. Scattering by disorder is left out, so the disordered alloy's may be several times lower, above all where it mixes unlike masses.", "An element's sites are numbered in the order in which the structure lists them.", "Wavevectors q are in the reciprocal axes of the conventional cell.", "The values leave out spin–orbit coupling.", "The remaining notes are on the crystal's structure and ground state.", "r²SCAN+rVV10 puts Cu's and Ag's filled d levels too high, so such a compound's gap is typically 0.6 to 1.1 eV too narrow, and can close."], "caution": "Some of these results are doubtful; see the notes after them.", "structure": {"cell": {"a": 8.367, "b": 8.825, "c": 6.077}, "sites": [["Ag", "2a", 0, 0, 0], ["Ag", "4c", 0.25, 0.25, 0.4994], ["Ta", "2a", 0, 0, 0.5006], ["Se", "4d", 0.2437, 0, 0.7333], ["S", "4e", 0, 0.2138, 0.2773]], "relaxed_in": "r²SCAN+rVV10", "starting_structure": "a guess, made by putting other elements into another crystal's structure, and relaxing or resizing it with learned potentials"}, "values": {"conductivity_W_per_m_K": null}, "ground_state": {"method": "r²SCAN+rVV10", "program": "dft", "energy_above_hull_meV_per_atom": 53, "magnetic_order": "none"}, "notes_on_the_results": {"notes": ["The conductivity isn't settled, since at 600 K the calculated widths of its phonons are on average 9.8% of their frequencies, and we trust this perturbation theory only up to 8%. Without four-phonon scattering, whose calculated rates are unsure once they are so high, the mean width would be 3.4%. The fitted force constants give no imaginary phonon.", "The solution itself came to 0.62 W/(m K), as a mean over directions. That and the figures below may be far off, and count as no values. In our tests, crystals that were too anharmonic mostly came out at 0.4 to 0.9 times their measured conductivities, but CuI at 4 times. The force constants were fitted to the forces in 178 randomly displaced supercells, with Born charges found by perturbation theory with r²SCAN.", "By direction, the solution came to 0.57 W/(m K) along a, 0.64 along b and 0.64 along c.", "The heat capacity is 1.45 MJ/(m³ K). In displacements as large as classical thermal motion's, the cubic forces are 30% of the harmonic ones. The strongest bonds set that figure, which says little of a loosely held atom. Over all the modes, most of which carry little heat, the phonons' widths are on average 9.8% of their frequencies, and would be 3.4% without four-phonon scattering. Four-phonon collisions make 49% of the scattering of those that carry the heat.", "Half of the heat is carried by phonons below 19 cm⁻¹, and nine tenths below 46, in a spectrum that reaches 391 and whose widest gap runs from 276 to 373. Half is carried by free paths of over 19 nm, in modes that hold 0.57% of the heat capacity. Half is carried by phonons that are faster than 1.5 km/s, and half by those that live longer than 11 ps. These medians follow whichever modes still carry the heat, so more scattering can raise them.", "By frequency, 53% of the heat is carried below 20 cm⁻¹, and from there, in steps of 10 cm⁻¹, the shares are 25, 5, 11 and 4%, with 2% above 60. By branch, counted from the lowest at each wavevector, the first 6 carry 27, 34, 21, 5, 6 and 6%, and the other 18 together 2%.", "These are the 8 modes with the largest shares of the heat on this mesh of 1,386 wavevectors, each with its number of equivalent wavevectors, its frequency, speed and lifetime, and their joint share: branch 2 at q = (1/9, 1/7, 1/11), ×8, 15 cm⁻¹, 2.1 km/s, 19 ps, 2.6%; branch 3 at q = (0, 0, 1/11), ×2, 15 cm⁻¹, 3.0 km/s, 27 ps, 2.4%; branch 3 at q = (0, 1/7, 0), ×2, 15 cm⁻¹, 2.6 km/s, 30 ps, 2.3%; branch 3 at q = (1/9, 0, 1/11), ×4, 17 cm⁻¹, 2.6 km/s, 20 ps, 2.2%; branch 3 at q = (1/9, 0, 0), ×2, 11 cm⁻¹, 2.5 km/s, 40 ps, 2.1%; branch 3 at q = (1/9, 1/7, 1/11), ×8, 23 cm⁻¹, 2.6 km/s, 10 ps, 2.1%; branch 2 at q = (2/9, 1/7, 1/11), ×8, 17 cm⁻¹, 2.1 km/s, 18 ps, 2.0%; branch 3 at q = (1/9, 1/7, 0), ×4, 21 cm⁻¹, 2.9 km/s, 13 ps, 1.9%. The modes nearest Γ also stand for the longer waves that the mesh misses, so their shares, and those of the lowest frequencies, depend on the mesh. The four-phonon rates are sampled at random, so the lifetime and share of a mode that is scattered mostly that way can be far off.", "It would be 122% higher without four-phonon scattering, the same with one isotope of each element, and 1% lower by relaxation times, which treat every collision as resisting the flow. The rise without four-phonon scattering is more than those collisions' share suggests, partly since it rests on modes with little other scattering, which are sampled coarsely. Tunnelling between modes gives 18% of it, or 0.11 W/(m K), which is left out of the shares of the heat above. Our own correction for the longest sound waves, which phono3py's mesh samples poorly, gives 11% of the conductivity. In grains of 100 nm, whose walls scatter every phonon, it is 0.51 W/(m K), or 82% as much. That includes 0.11 W/(m K) of tunnelling, which was calculated again with the walls' scattering added to the modes' widths. Of the heat in those grains, tunnelling aside, half is carried below 21 cm⁻¹ and nine tenths below 48, and the lowest three branches carry 76%. With tunnelling, the conductivity within such a grain is 0.48 W/(m K) along a, 0.53 along b and 0.51 along c. Tunnelling isn't calculated again for the mean values without four-phonon scattering and with one isotope of each element, but is held at 0.11 W/(m K).", "By the fitted force constants, the lowest optical mode at Γ is 34 cm⁻¹, with 77% of its kinetic energy on Ag (42% on Ag2 and 34% on Ag1) and 20% on Se; and the lowest mode of the waves that double the cell, at the zone-boundary point q = (1, 0, 0), is 12 cm⁻¹, with 75% of its kinetic energy on Ag (75% on Ag2) and 19% on Se. Under 40 cm⁻¹ the fit can be off by tens of cm⁻¹, and can hide a weak instability. A mode can be low because its atoms are heavy, so these shares needn't show which atom is held most loosely.", "At 600 K its phonons are strongly damped. Heat then also shifts their frequencies, which is left out, and can change the value by a third or more.", "A separate calculation of its harmonic spectrum, by frozen waves, found no imaginary mode at its own wavevectors."]}, "run_times": {"this_property": ["Drawing of randomly displaced supercells: 2 s on 4 vCPUs (AMD EPYC).", "r²SCAN+rVV10 single point, 142 runs: from 8 s (24 atoms, 12 k-points) to 26 s (40 atoms, 2×2×2 k-mesh) on 16 vCPUs (AMD EPYC), summing to 29 min.", "r²SCAN+rVV10 single point, 40 runs: from 16 s (24 atoms, 2×2×2 k-mesh) to 32 s (32 atoms, 6 k-points) on 4 vCPUs (AMD EPYC), summing to 15 min.", "r²SCAN DFPT permittivity and Born charges with their ground state (8 atoms, 105 k-points, further k-points of its own for the field's response): 18 s on 16 vCPUs (AMD EPYC).", "phono3py and FourPhonon, phonon Boltzmann transport with three-phonon scattering and randomly sampled four-phonon processes, after a fit of force constants to given forces (8 atoms, 1,386 three-phonon q-points): 5.0 min on 16 vCPUs (AMD EPYC).", "Together these used 10 vCPU-hours."]}}